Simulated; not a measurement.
{"formula": "SrZnV2O7", "space_group": "P2_1/c", "property": "lattice thermal conductivity", "of": {"temperature_K": 600}, "method": {"name": "the phonons' Boltzmann equation with three-phonon, four-phonon and isotope scattering, and wave-like tunnelling between branches, on forces from r²SCAN", "program": "The DFT code, phono3py 4.13 and FourPhonon 1.3, with our own scripts for the force constants", "known_error": "In our tests near 300 K, some in PBEsol, crystals that were too anharmonic for this method or had imaginary modes came out at 0.3 to 4 times the measured value."}, "notes": ["The crystal is taken as perfectly ordered, and any mixing of its elements on one kind of site, as in a solid solution, would usually lower the conductivity, and greatly if their masses differ widely.", "An element's sites are numbered in the order in which the structure lists them.", "Wavevectors q are in the reciprocal axes of the conventional cell.", "The remaining notes are on the crystal's structure and ground state.", "In our tests on thirteen oxides of pentavalent V, the gap in r²SCAN was from 13% narrower than the measured one to 30% wider, and more often wider."], "caution": "Some of these results are doubtful; see the notes after them.", "structure": {"cell": {"a": 7.443, "b": 6.67, "c": 13.38, "beta": 117.52}, "sites": [["Sr", "4e", 0.2281, 0.1494, 0.4766], ["Zn", "4e", 0.2093, 0.1088, 0.7329], ["V", "4e", 0.2177, 0.6553, 0.4614], ["V", "4e", 0.3059, 0.5895, 0.7204], ["O", "4e", 0.0168, 0.6789, 0.9202], ["O", "4e", 0.1696, 0.6978, 0.1938], ["O", "4e", 0.2004, 0.0278, 0.8703], ["O", "4e", 0.2283, 0.0872, 0.2819], ["O", "4e", 0.2541, 0.5068, 0.5805], ["O", "4e", 0.4146, 0.698, 0.9927], ["O", "4e", 0.4416, 0.132, 0.6999]], "relaxed_in": "r²SCAN", "starting_structure": "a calculated one from the Materials Project"}, "values": {"conductivity_W_per_m_K": null}, "ground_state": {"method": "r²SCAN", "program": "dft", "energy_above_hull_meV_per_atom": 0, "magnetic_order": "none"}, "notes_on_the_results": {"notes": ["The conductivity isn't settled, since at 600 K the calculated widths of its phonons are on average 8.1% of their frequencies, and we trust this perturbation theory only up to 8%. The fitted force constants give no imaginary phonon.", "The solution itself came to 1.37 W/(m K), as a mean over directions. That and the figures below may be far off, and count as no values. In our tests, crystals that were too anharmonic mostly came out at 0.4 to 0.9 times their measured conductivities, but CuI at 4 times. The force constants were fitted to the forces in 70 randomly displaced supercells, with Born charges found by perturbation theory with r²SCAN.", "By direction, the solution came to 1.18 W/(m K) along a, 1.65 along b and 1.24 along c, and its principal values are 1.17, 1.30 and 1.65. The lowest lies 14° from a.", "The heat capacity is 2.82 MJ/(m³ K). In displacements as large as classical thermal motion's, the cubic forces are 21% of the harmonic ones. The strongest bonds set that figure, which says little of a loosely held atom. Over all the modes, most of which carry little heat, the phonons' widths are on average 8.1% of their frequencies. Four-phonon collisions make 24% of the scattering of those that carry the heat.", "Half of the heat is carried by phonons below 52 cm⁻¹, and nine tenths below 265, in a spectrum that reaches 990 and whose widest gap runs from 585 to 711. Half is carried by free paths of over 8.6 nm, in modes that hold 0.41% of the heat capacity. Half is carried by phonons that are faster than 2.8 km/s, and half by those that live longer than 2.3 ps. These medians follow whichever modes still carry the heat, so more scattering can raise them.", "By frequency, in steps of 100 cm⁻¹ from zero, the shares of the heat are 81, 7, 1, 2, 0, 0, 0 and 2%, with 5% above 800. By branch, counted from the lowest at each wavevector, the first 6 carry 29, 25, 13, 5, 6 and 1%, and the other 126 together 21%.", "These are the 8 modes with the largest shares of the heat on this mesh of 105 wavevectors, each with its number of equivalent wavevectors, its frequency, speed and lifetime, and their joint share: branch 2 at q = (0, 1/7, 0), ×2, 21 cm⁻¹, 3.0 km/s, 18 ps, 4.5%; branch 1 at q = (0, 1/7, 0), ×2, 20 cm⁻¹, 2.8 km/s, 18 ps, 4.0%; branch 2 at q = (0, 0, 1/3), ×2, 28 cm⁻¹, 3.3 km/s, 7.9 ps, 3.5%; branch 1 at q = (0, 0, 1/3), ×2, 26 cm⁻¹, 2.8 km/s, 11 ps, 3.5%; branch 2 at q = (1/5, 0, 0), ×2, 29 cm⁻¹, 2.8 km/s, 10 ps, 3.2%; branch 3 at q = (0, 1/7, 0), ×2, 46 cm⁻¹, 6.1 km/s, 3.1 ps, 3.1%; branch 1 at q = (1/5, 0, −1/3), ×2, 29 cm⁻¹, 2.7 km/s, 11 ps, 3.1%; branch 5 at q = (0, 1/7, 1/3), ×4, 67 cm⁻¹, 4.9 km/s, 2.0 ps, 3.0%. The modes nearest Γ also stand for the longer waves that the mesh misses, so their shares, and those of the lowest frequencies, depend on the mesh. The four-phonon rates are sampled at random, so the lifetime and share of a mode that is scattered mostly that way can be far off.", "It would be 19% higher without four-phonon scattering, the same with one isotope of each element, and the same by relaxation times. Tunnelling between modes gives 50% of it, or 0.68 W/(m K), which is left out of the shares of the heat above. Our own correction for the longest sound waves, which phono3py's mesh samples poorly, gives 10% of the conductivity. In grains of 100 nm, whose walls scatter every phonon, it is 1.28 W/(m K), or 93% as much. That includes 0.68 W/(m K) of tunnelling, which was calculated again with the walls' scattering added to the modes' widths. Of the heat in those grains, tunnelling aside, half is carried below 54 cm⁻¹ and nine tenths below 343, and the lowest three branches carry 63%. With tunnelling, the conductivity within such a grain is 1.10 W/(m K) along a, 1.54 along b and 1.17 along c. Tunnelling isn't calculated again for the mean values without four-phonon scattering and with one isotope of each element, but is held at 0.68 W/(m K).", "By the fitted force constants, the lowest optical mode at Γ is 65 cm⁻¹, moving the atoms mostly along b, with 39% of its kinetic energy on Zn, 25% on O, 19% on V (15% on V2) and 16% on Sr; and the lowest mode of the waves that double the cell, at q = (0, 0, 1/2), is 39 cm⁻¹, moving the atoms mostly along b, with 29% of its kinetic energy on O, 26% on V (14% on V2 and 12% on V1), 23% on Sr and 21% on Zn. Under 40 cm⁻¹ the fit can be off by tens of cm⁻¹, and can hide a weak instability. A mode can be low because its atoms are heavy, so these shares needn't show which atom is held most loosely.", "At 600 K its phonons are strongly damped. Heat then also shifts their frequencies, which is left out, and can change the value by a third or more.", "A separate calculation of its harmonic spectrum, by frozen waves, found no imaginary mode at its own wavevectors."]}, "run_times": {"this_property": ["Drawing of randomly displaced supercells: 7 s on 4 vCPUs (Intel Xeon).", "r²SCAN single point, 74 runs: from 9 s (132 atoms, 2 k-points) to 2.8 min (220 atoms, 6 k-points) on 16 vCPUs, summing to 45 min.", "r²SCAN DFPT permittivity and Born charges with their ground state (44 atoms, 18 k-points, further k-points of its own for the field's response): 55 s on 16 vCPUs (Intel Xeon).", "phono3py and FourPhonon, phonon Boltzmann transport with three-phonon scattering and randomly sampled four-phonon processes, after a fit of force constants to given forces (44 atoms, 105 three-phonon q-points): 15 min on 16 vCPUs (AMD EPYC).", "Together these used 16 vCPU-hours."]}}